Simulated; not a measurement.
{"series": "desorption of a radical, as the face changes (reaction: C₂H₅* → C₂H₅(g); crystal: GaP; cover of the other sites: none; other atom's group: nothing; at a surface Ga atom)", "what_changes": "the face", "about": "These values are gathered from the members' own records, and the series may have further members that aren't given here. A pair of members is compared in the methods that have both. The methods disagree on it if two put it in opposite orders, each by more than any stated margin, and it's otherwise too close to tell if one is within that margin. Signs are counted likewise. A percentage is null where the mean size is within the margin. Agreement between methods doesn't show that they're right.", "quantities": [{"quantity": "the desorption energy, in eV", "methods_and_checks": ["Plane-wave PAW DFT on slabs in the DFT code, with no zero-point terms. A learned potential proposed the structures, r²SCAN+rVV10 converged them, and any other method is a single point on those. Too few measurements were found to check this sort of step. Against the measured barrier to methyl's desorption from GaAs(001), whose face and coverage needn't be ours, r²SCAN+rVV10 was 0.37 eV too low (19% of its size). On the same structures the error was 0.26 eV (13%) in HSE06-D3(BJ), 0.36 eV (18%) in rev-vdW-DF2, 0.74 eV (38%) in RPBE. RPBE has no dispersion term, so can put a state that dispersion binds, as it does a large adsorbed molecule, far too high. The methods' agreement is therefore also counted without it."], "members": [{"member": "(001)-2×4 with mixed dimers", "r²SCAN+rVV10": 1.18, "HSE06-D3(BJ)": 1.21, "rev-vdW-DF2": 1.25, "RPBE": 0.86}, {"member": "(110)", "r²SCAN+rVV10": 1.09, "HSE06-D3(BJ)": 1.16, "rev-vdW-DF2": 1.16, "RPBE": 0.62}], "agreement": {"margin": 0.03, "all methods but RPBE": {"on_each_member's_sign": {"agree": 2, "disagree": 0}, "on_each_pair's_order": {"agree": 1, "disagree": 0}}, "all methods": {"on_each_member's_sign": {"agree": 2, "disagree": 0}, "on_each_pair's_order": {"agree": 1, "disagree": 0}}, "HSE06-D3(BJ) against r²SCAN+rVV10": {"on_each_member's_sign": {"agree": 2, "disagree": 0}, "on_each_pair's_order": {"agree": 1, "disagree": 0}, "mean_difference": 0.05, "mean_absolute_difference_as_percent_of_the_mean_size": 4.4, "mean_absolute_difference_in_changes_between_members_as_percent_of_their_mean_size": 44.4}, "rev-vdW-DF2 against r²SCAN+rVV10": {"on_each_member's_sign": {"agree": 2, "disagree": 0}, "on_each_pair's_order": {"agree": 1, "disagree": 0}, "mean_difference": 0.07, "mean_absolute_difference_as_percent_of_the_mean_size": 6.2, "mean_absolute_difference_in_changes_between_members_as_percent_of_their_mean_size": 0.0}, "RPBE against r²SCAN+rVV10": {"on_each_member's_sign": {"agree": 2, "disagree": 0}, "on_each_pair's_order": {"agree": 1, "disagree": 0}, "mean_difference": -0.395, "mean_absolute_difference_as_percent_of_the_mean_size": 34.8, "mean_absolute_difference_in_changes_between_members_as_percent_of_their_mean_size": 166.7}}}]}